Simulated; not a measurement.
{"formula": "NiRuIr4", "space_group": "Pmmm", "property": "plasma frequency and Fermi velocity", "method": {"name": "r²SCAN", "program": "The DFT code and BoltzTraP2 26.3.1", "known_error": "In our tests on 28 metals, its plasma frequencies missed the measured ones by 13% in the median and were mostly too high, most of all in the magnets Fe and FeSn, at 1.7 and 2.6 times the measured."}, "notes": ["BoltzTraP2 interpolated the bands from 11310 irreducible k-points. The sums over the Fermi surface are at 300 K, without spin–orbit coupling. The plasma frequency is Drude's, unscreened. All electrons are taken to have one mean free path λ, which isn't calculated. Correlations that make electrons heavier are left out.", "These are the figures of the magnetic order that is given, and can change much with that order."], "caution": "The crystal's structure or ground state is in some doubt; see the notes after the results.", "structure": {"cell": {"a": 2.696, "b": 3.78, "c": 7.973}, "sites": [["Ni", "1a", 0, 0, 0], ["Ru", "1h", 0.5, 0.5, 0.5], ["Ir", "2q", 0, 0, 0.3305], ["Ir", "2t", 0.5, 0.5, 0.1614]], "relaxed_in": "r²SCAN", "starting_structure": "a calculated one from the Alexandria database"}, "values": {"plasma_frequency_eV": 5.78, "rms_fermi_velocity_1e5_m_per_s": 4.18, "resistivity_times_mean_free_path_1e-16_ohm_m2": 6.71, "lowest_plasma_frequency_eV": 5.24, "highest_plasma_frequency_eV": 6.29, "resistivity_times_mean_free_path_along_best_axis_1e-16_ohm_m2": 6.02, "resistivity_times_mean_free_path_along_worst_axis_1e-16_ohm_m2": 7.75}, "ground_state": {"method": "r²SCAN", "program": "dft", "energy_above_hull_meV_per_atom": 39, "magnetic_order": "antiferromagnetic", "kind_of_order_is_decided_in_this_method": false}, "notes_on_the_results": {"notes": ["The plasma frequency is 6.29 eV along a, 5.77 along c and 5.24 along b, with a root mean square of 5.78. On their own k-mesh, these sums have 0.99 states per eV and atom at the Fermi level.", "The resistivity times λ is 6.02 × 10⁻¹⁶ Ω m² along a, 6.59 along c and 7.75 along b, with a harmonic mean of 6.71.", "The remaining notes are on the crystal's structure and ground state.", "The magnetic order is undecided, since the lowest states are too close to rank with confidence. Only some starts reach its moments, and DFT often gives such a metal moments that the real one lacks, so this one's may not be real.", "The moments vanish in a run with spin–orbit coupling, so the magnetic order that is given may exist only without it."]}, "run_times": {"this_property": ["r²SCAN single point with band energies, 47 runs (12 atoms, 720 k-points, spin-polarised): from 31 s (bands at 90 k-points) to 95 s (bands at 453 k-points) on 16 vCPUs (AMD EPYC), summing to 55 min.", "BoltzTraP2, band interpolation and Boltzmann transport, 4 runs (12 atoms, 28 bands): from 10 s (90 irreducible k-points) to 32 s (1,431 irreducible k-points) on 4 vCPUs (AMD EPYC), summing to 71 s.", "BoltzTraP2, band interpolation and Boltzmann transport, 2 runs (12 atoms, 28 bands): 78 s (3,969 irreducible k-points) and 8.6 min (11,310 irreducible k-points) on 32 vCPUs (AMD EPYC).", "Together these used 20 vCPU-hours."]}}